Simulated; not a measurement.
{"formula": "CaPtIn", "space_group": "Pnma", "property": "Raman spectrum", "method": {"name": "harmonic modes at Γ, from force constants by perturbation theory in r²SCAN", "program": "The DFT code, with our own scripts for the modes and their symmetries", "known_error": "In our tests on 8 metals, half of 23 measured Raman lines were met within 2.1%, but three were 13 to 15% off."}, "notes": ["The lines' areas aren't calculated.", "The k-points can move a metal's low modes far: in our tests a denser mesh raised one by half in one metal, and made a large imaginary one real in another.", "The values leave out spin–orbit coupling."], "caution": "Some of these results are doubtful; see the notes after them.", "structure": {"cell": {"a": 7.289, "b": 4.398, "c": 8.379}, "sites": [["Ca", "4c", 0.0305, 0.25, 0.1773], ["Pt", "4c", 0.2688, 0.25, 0.8768], ["In", "4c", 0.1484, 0.25, 0.565]], "relaxed_in": "r²SCAN", "starting_structure": "a measured one from the Crystallography Open Database"}, "values": {"lines_allowed_by_symmetry": 18, "strongest_line_cm-1": null, "strongest_line_percent_of_area": null, "strongest_line_efficiency_1e-9_per_cm_per_sr": null, "total_efficiency_1e-9_per_cm_per_sr": null, "lines": [{"frequency_cm-1": 54, "symmetry": "Ag", "kinetic_energy_and_motion": "Pt 76%, In 22%"}, {"frequency_cm-1": 65, "symmetry": "B3g", "kinetic_energy_and_motion": "Pt 80%, In 20%"}, {"frequency_cm-1": 69, "symmetry": "Ag", "kinetic_energy_and_motion": "Pt 79%, In 17%"}, {"frequency_cm-1": 73, "symmetry": "B1g", "kinetic_energy_and_motion": "Pt 84%, In 16%"}, {"frequency_cm-1": 88, "symmetry": "B2g", "kinetic_energy_and_motion": "Pt 93%"}, {"frequency_cm-1": 102, "symmetry": "B2g", "kinetic_energy_and_motion": "Pt 88%"}, {"frequency_cm-1": 113, "symmetry": "Ag", "kinetic_energy_and_motion": "In 72%, Pt 15%"}, {"frequency_cm-1": 120, "symmetry": "B1g", "kinetic_energy_and_motion": "In 59%, Ca 29%"}, {"frequency_cm-1": 122, "symmetry": "B2g", "kinetic_energy_and_motion": "In 73%"}, {"frequency_cm-1": 128, "symmetry": "B2g", "kinetic_energy_and_motion": "In 90%"}, {"frequency_cm-1": 139, "symmetry": "B3g", "kinetic_energy_and_motion": "In 79%, Pt 20%"}, {"frequency_cm-1": 146, "symmetry": "Ag", "kinetic_energy_and_motion": "Ca 79%"}, {"frequency_cm-1": 152, "symmetry": "Ag", "kinetic_energy_and_motion": "In 62%, Pt 21%, Ca 17%"}, {"frequency_cm-1": 171, "symmetry": "B3g", "kinetic_energy_and_motion": "Ca 99%"}, {"frequency_cm-1": 177, "symmetry": "B1g", "kinetic_energy_and_motion": "Ca 71%, In 25%"}, {"frequency_cm-1": 189, "symmetry": "B2g", "kinetic_energy_and_motion": "Ca 96%"}, {"frequency_cm-1": 191, "symmetry": "Ag", "kinetic_energy_and_motion": "Ca 85%"}, {"frequency_cm-1": 199, "symmetry": "B2g", "kinetic_energy_and_motion": "Ca 85%"}], "optical_modes_by_where_symmetry_allows_them": {"Raman": "6Ag + 3B1g + 6B2g + 3B3g", "infrared": "5B1u + 2B2u + 5B3u", "neither Raman nor infrared": "3Au"}}, "ground_state": {"method": "r²SCAN", "program": "dft", "energy_above_hull_meV_per_atom": 0, "magnetic_order": "none"}, "notes_on_the_results": {"notes": ["In r²SCAN the crystal has no gap, so any laser would be in resonance.", "A separate calculation of its harmonic spectrum, by frozen waves, found no imaginary mode at its own wavevectors."]}, "run_times": {"this_property": ["r²SCAN DFPT Γ-point phonons with their ground state (12 atoms, 320 k-points): 21 min on 16 vCPUs (AMD EPYC)."]}}